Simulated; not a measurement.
{"property": "binding energies and charge levels of a defect pair", "host": "Hf₀.₅Zr₀.₅O₂ in hafnia's polar orthorhombic form, with Hf and Zr in alternate (001) planes", "formula": "HfZrO4", "space_group": "Pc", "defect": "Al on a site of Zr next to La on a site of Hf", "symbol": "Al_Zr–La_Hf", "method": "The defects' values and the gaps are calculated by DFT, and not measured. The main ones are the hybrid HSE06's, with PBE0's and r²SCAN's beside them where those were obtained. The program is the DFT code, a plane-wave PAW code, at 420 eV, with one mean-value k-point in each supercell. In every functional the cell is held at r²SCAN's lattice, and the host's sites and the distances between them are r²SCAN's. At each charge r²SCAN relaxed many starts in the small cell (sites, bonds made or broken, spins and random moves), and the best of those in the main cell. HSE06 then relaxed the best few at the charges that might be stable, with further starts where a carrier might settle on one atom. PBE0, whose gap is wider, relaxed HSE06's lowest states again. Charged cells have Kumagai and Oba's correction (Phys. Rev. B 89, 195205), by our own code, with the static permittivity. Band edges are the perfect crystal's in the same functional, a hybrid's from a coarse mesh plus r²SCAN's change to a fine one, and they aren't shifted to the measured gap. As a check of the size, r²SCAN's lowest structures were relaxed again in the large cell. There is no spin–orbit coupling, dispersion term or vibrational energy. Each run's spin is collinear and fixed. Open shells with no net spin were tried only on dangling bonds in a covalent crystal, or where some moments had turned over by themselves. Holes on separate anions were mostly tried only with parallel spins, so their net spin is undecided.", "known_error": "Against 60 measured levels of pairs, most of them in Si and none a deep one in an oxide, this method's HSE06 missed by 0.09 eV on average and by at most 0.42, so close levels or spins may be in the wrong order, and 14 of the 60 came out metastable or at or beyond a band's edge. Against 18 measured binding energies HSE06 missed by 0.21 eV on average and by at most 0.74, nearly always binding too strongly. Other functionals' values weren't checked against measurements. Levels in wide-gap oxides and nitrides are probably less sure, since they move with the share of exact exchange. The large cell moved about 95% of r²SCAN's levels and bindings by 0.09 eV or less, though it tends to move a layered host's further. Searching 61 defects again, with three times the random moves, found a lower state in HSE06 for 5 of them, by 0.2 to 0.5 eV, and at 7 of 183 stable charges.", "definitions": "The two parts are nearest neighbours of their kinds of site, and an interstitial lies beside its partner or on an atom beside it. A binding energy is the separate parts' energy less the pair's, so it's positive where they attract. At a fixed charge the parts share it in the cheapest way that their counted states allow, which may leave a hole (h⁺) or an electron (e⁻) to the crystal. At a given Fermi level each has its own stable charge, and electrons come and go at that level. A neutral defect is the lowest of its neutral state and its charged ones with their carriers given to the crystal, at the band's edge or self-trapped. Each charge has the lowest sites, shape and spin that were found for it, so a level may join states on unlike sites. Levels are thermodynamic. Stable charges, structures and unlabelled values are HSE06's. A level at or just beyond an edge is of a localised state, and may lie inside the real gap, above all where HSE06's is too narrow. Another functional's values are for the same charges, from its own valence band, and may lie outside its own gap. They're left out where no such state was obtained in it, or its lowest isn't counted. A state isn't counted if a carrier has over 30% of its weight spread on the far half of the atoms, so shallow, hydrogen-like levels are missing, and such a donor or acceptor shows as charged across the gap. Nor is one in which the host breaks down at an extreme charge, by joining its anions with more holes than the parts bring or by further atoms leaving their sites, though most that have a milder charge's shape do count, as do most pairs with v_O at +2. Such states weren't searched in full. A state's energy is its cell's less the perfect cell's, with its electrons exchanged at the valence band's top and no reservoir for its atoms. Its nearest atoms are in Å from its middle. An atom's moment is the spin in its share of the cell, which can be a neighbour's dangling bond's. A small v is a vacancy.", "notes_with_values_in_HSE06_unless_they_name_another_method": ["At charges of +5 and above the search is much less sure in this polar host. In HSE06, like defects in polar HfO₂ and Hf₀.₅Zr₀.₅O₂ differed there by up to 2 eV.", "Some of these results are doubtful; see the notes after them."], "band_gap_eV": {"HSE06": 5.58, "PBE0": 6.35, "r2SCAN": 4.47}, "binding_energies": {"at_fixed_charge": [{"reaction": "Al_Zr(+1) + La_Hf(+1) → Al_Zr–La_Hf(+2)", "doubt": "Undecided, since in HSE06 it would move by -0.4 eV with the rearranged states that aren't counted.", "binding_eV": {"HSE06": 1.34, "PBE0": 1.33, "r2SCAN": 0.91, "r2SCAN_in_the_large_cell": 0.96}}, {"reaction": "Al_Zr(0) + La_Hf(+1) → Al_Zr–La_Hf(+1)", "doubt": "Undecided, since in HSE06 it would move by -0.6 eV with the rearranged states that aren't counted.", "binding_eV": {"HSE06": 1.42, "PBE0": 1.42}}, {"reaction": "Al_Zr(0) + La_Hf(0) → Al_Zr–La_Hf(0)", "doubt": "Undecided, since in HSE06 it would move by -0.9 eV with the rearranged states that aren't counted.", "binding_eV": {"HSE06": 1.42, "PBE0": 1.44, "r2SCAN": 1.04, "r2SCAN_in_the_large_cell": 1.02}}, {"reaction": "Al_Zr(-1) + La_Hf(-1) → Al_Zr–La_Hf(-2)", "binding_eV": {"HSE06": 0.12, "PBE0": 0.13, "r2SCAN": 0.14, "r2SCAN_in_the_large_cell": 0.1}}], "by_fermi_level_in_HSE06": [{"fermi_level": "the host's own trapped hole's", "reaction": "Al_Zr(+1) + La_Hf(+2) + e⁻ → Al_Zr–La_Hf(+2)", "doubt": "Undecided, since in HSE06 it would move by -1.0 eV with the rearranged states that aren't counted.", "binding_eV": {"HSE06": 1.28}}, {"fermi_level": "mid-gap", "reaction": "Al_Zr(-1) + La_Hf(-1) → Al_Zr–La_Hf(-2)", "binding_eV": {"HSE06": 0.12}}, {"fermi_level": "the conduction band's bottom", "reaction": "Al_Zr(-1) + La_Hf(-1) → Al_Zr–La_Hf(-2)", "binding_eV": {"HSE06": 0.12}}], "between_neutral_defects_in_HSE06": {"binding_eV": {"HSE06": 1.42}, "with_their_carriers_in_the_crystal": []}}, "stable_charges_in_HSE06": [2, 1, 0, -2], "charge_transition_levels": [{"transition": "(+2/+1)", "above_valence_band_eV": {"HSE06": 0.44, "PBE0": 0.82}, "below_conduction_band_in_HSE06_eV": 5.15}, {"transition": "(+1/0)", "above_valence_band_eV": {"HSE06": 0.6, "PBE0": 0.97}, "below_conduction_band_in_HSE06_eV": 4.99}, {"transition": "(0/-2)", "above_valence_band_eV": {"HSE06": 1.53, "PBE0": 1.91, "r2SCAN": 0.7, "r2SCAN_in_the_large_cell": 0.72}, "below_conduction_band_in_HSE06_eV": 4.06}], "levels_of_metastable_charges_between": [{"transition": "(0/-1)", "above_valence_band_eV": {"HSE06": 1.84, "r2SCAN": 0.83}, "below_conduction_band_in_HSE06_eV": 3.74}, {"transition": "(-1/-2)", "above_valence_band_eV": {"HSE06": 1.21, "r2SCAN": 0.58}, "below_conduction_band_in_HSE06_eV": 4.37}], "parts_alone": {"Al_Zr": {"stable_charges_in_HSE06": [1, 0, -1], "charge_transition_levels": [{"transition": "(+1/0)", "above_valence_band_eV": {"HSE06": 0.52, "PBE0": 0.9, "r2SCAN": -0.1, "r2SCAN_in_the_large_cell": -0.11}, "below_conduction_band_in_HSE06_eV": 5.06}, {"transition": "(0/-1)", "above_valence_band_eV": {"HSE06": 1.02, "PBE0": 1.4, "r2SCAN": 0.35, "r2SCAN_in_the_large_cell": 0.35}, "below_conduction_band_in_HSE06_eV": 4.56}]}, "La_Hf": {"stable_charges_in_HSE06": [2, 1, 0, -1], "charge_transition_levels": [{"transition": "(+2/+1)", "above_valence_band_eV": {"HSE06": 0.4, "PBE0": 0.77, "r2SCAN": -0.23, "r2SCAN_in_the_large_cell": -0.2}, "below_conduction_band_in_HSE06_eV": 5.19}, {"transition": "(+1/0)", "above_valence_band_eV": {"HSE06": 0.6, "PBE0": 0.98, "r2SCAN": 0.01, "r2SCAN_in_the_large_cell": 0.01}, "below_conduction_band_in_HSE06_eV": 4.99}, {"transition": "(0/-1)", "above_valence_band_eV": {"HSE06": 0.73, "PBE0": 1.11, "r2SCAN": 0.15, "r2SCAN_in_the_large_cell": 0.17}, "below_conduction_band_in_HSE06_eV": 4.85}]}}, "states": [{"method": "HSE06", "charge": 2, "stable_for_fermi_levels_eV": [0.0, 0.44], "net_spin_μB": 2, "structure": "One Al lies 0.48 Å from a 7-fold site of Zr, with 6 O at 1.84 to 2.05 Å. One La lies on a 7-fold site of Hf, with 8 O at 2.28 to 2.88 Å. Those two atoms are 3.57 Å apart. Of the host's other atoms, these have drawn together: O–O from 2.73 to 1.46 Å. Of the host's other atoms, these have drawn apart: Zr–O from 2.16 to 3.06 Å. Its largest moments, in μB, are 0.63 on O, 0.56 on O, 0.36 on O and 0.33 on O.", "energy_eV": {"HSE06": 13122.067}, "of_which_Kumagai_Oba_correction_eV": -0.12, "nearest_atoms": ["Al 1.06 0.15 1.43", "La -1.06 -0.15 -1.43", "O 2.51 0.94 2.23", "O -0.06 1.30 2.40", "O 1.37 -1.41 0.38", "O 0.71 -0.98 2.98", "O 0.32 1.25 -0.03", "O -0.08 -1.30 0.53", "O -2.50 1.06 -0.14", "O -1.95 -2.16 -2.27", "O 0.12 1.37 -2.79", "O -2.71 1.01 -2.80", "O 0.96 -1.19 -2.38", "O 2.98 1.12 -0.32", "O -2.92 -1.62 0.20", "O -2.65 -4.09 -2.73", "O 3.19 -1.69 -2.13"]}, {"method": "HSE06", "charge": 1, "stable_for_fermi_levels_eV": [0.44, 0.6], "net_spin_μB": 1, "structure": "One Al lies 0.49 Å from a 7-fold site of Zr, with 6 O at 1.83 to 2.04 Å. One La lies on a 7-fold site of Hf, with 8 O at 2.24 to 2.89 Å. Those two atoms are 3.57 Å apart. Of the host's other atoms, these have drawn together: O–O from 2.73 to 1.46 Å. Of the host's other atoms, these have drawn apart: Zr–O from 2.16 to 3.05 Å. Its largest moments, in μB, are 0.59 on O and 0.36 on O.", "energy_eV": {"HSE06": 13122.502}, "of_which_Kumagai_Oba_correction_eV": -0.112, "nearest_atoms": ["Al 1.06 0.14 1.43", "La -1.06 -0.14 -1.43", "O 2.51 0.93 2.22", "O -0.07 1.28 2.41", "O 1.38 -1.42 0.38", "O 0.71 -0.99 2.98", "O 0.35 1.27 0.00", "O -0.07 -1.30 0.53", "O -1.98 -1.97 -2.34", "O -2.50 1.06 -0.12", "O 0.13 1.37 -2.80", "O -2.73 1.03 -2.81", "O 0.98 -1.20 -2.38", "O 2.99 1.11 -0.33", "O -2.92 -1.64 0.20", "O 3.18 -1.70 -2.15"], "next_state_found": {"method": "HSE06", "higher_by_eV": {"HSE06": 0.08}, "net_spin_μB": 1, "structure": "One Al lies 0.56 Å from a 7-fold site of Zr, with 6 O at 1.81 to 2.32 Å. One La lies on a 7-fold site of Hf, with 9 O at 2.25 to 3.21 Å. Those two atoms are 3.51 Å apart. Of the host's other atoms, these have drawn together: O–O from 2.73 to 1.45 Å. Of the host's other atoms, these have drawn apart: Zr–O from 2.16 to 3.21 Å. Its largest moments, in μB, are 0.84 on O."}}, {"method": "HSE06", "charge": 0, "stable_for_fermi_levels_eV": [0.6, 1.53], "net_spin_μB": 0, "structure": "One O lies between the sites, with 1 O at 1.45 Å, 1 Al at 1.90 Å, 1 Hf at 2.50 Å, 1 La at 2.75 Å and 1 Zr at 2.78 Å. One Al lies 0.49 Å from a 7-fold site of Zr, with 5 O at 1.83 to 1.90 Å. One La lies on a 7-fold site of Hf, with 8 O at 2.31 to 2.75 Å. A 3-fold site of O is empty, 1.26 Å from the O, 2.57 Å from the Al and 1.77 Å from the La.", "energy_eV": {"HSE06": 13123.099}, "of_which_Kumagai_Oba_correction_eV": 0, "nearest_atoms": ["O -0.73 0.25 -0.52", "Al 0.65 1.16 -1.45", "La 0.39 -1.45 1.32", "O -1.58 -0.03 -1.66", "O 1.18 -0.49 -2.02", "O 1.47 1.98 -0.01", "O 1.94 2.07 -2.49", "O -0.62 2.20 -2.39", "Hf -2.16 1.15 1.32", "O -0.90 -2.77 2.71", "O 2.38 -0.54 0.51", "O 1.18 -0.59 3.38", "O -1.14 -2.82 0.06", "O 1.68 -3.07 0.03", "O -1.36 -0.08 2.86", "O -1.14 2.60 0.26", "O 1.84 -3.02 2.67", "O -2.93 -0.66 0.64", "Zr -2.48 -1.82 -1.14"], "next_state_found": {"method": "HSE06", "higher_by_eV": {"HSE06": 0.08}, "net_spin_μB": 0, "structure": "One Al lies 0.50 Å from a 7-fold site of Zr, with 6 O at 1.83 to 2.02 Å. One La lies on a 7-fold site of Hf, with 8 O at 2.25 to 2.84 Å. Those two atoms are 3.58 Å apart. Of the host's other atoms, these have drawn together: O–O from 2.73 to 1.46 Å. Of the host's other atoms, these have drawn apart: Zr–O from 2.16 to 3.05 Å."}}, {"method": "HSE06", "charge": -1, "stable_for_fermi_levels_eV": null, "net_spin_μB": 1, "structure": "One Al lies 0.33 Å from a 7-fold site of Zr, with 5 O at 1.83 to 1.99 Å. One La lies 0.30 Å from a 7-fold site of Hf, with 8 O at 2.32 to 2.77 Å. Those two atoms are 3.69 Å apart. Its largest moments, in μB, are 0.49 on O and 0.46 on O.", "energy_eV": {"HSE06": 13124.941}, "of_which_Kumagai_Oba_correction_eV": 0.219}, {"method": "HSE06", "charge": -2, "stable_for_fermi_levels_eV": [1.53, 5.58], "net_spin_μB": 0, "structure": "One Al lies 0.49 Å from a 7-fold site of Zr, with 5 O at 1.81 to 2.02 Å. One La lies on a 7-fold site of Hf, with 8 O at 2.21 to 2.93 Å. Those two atoms are 3.65 Å apart.", "energy_eV": {"HSE06": 13126.15}, "of_which_Kumagai_Oba_correction_eV": 0.58, "nearest_atoms": ["Al -0.18 1.14 1.41", "La 0.18 -1.14 -1.41", "O 0.85 -0.16 0.69", "O -0.64 0.34 2.97", "O 1.23 2.25 2.17", "O -1.30 2.59 2.20", "O -1.67 0.37 0.29", "O -0.76 0.56 -2.47", "O -1.24 -2.45 -0.14", "O 2.13 -0.20 -2.38", "O 1.59 -2.70 -0.15", "O 1.41 -2.76 -2.84", "O -1.43 -2.43 -2.84", "O -1.21 2.85 -0.35", "O 1.65 2.50 -0.43"], "next_state_found": {"method": "HSE06", "higher_by_eV": {"HSE06": 0.07}, "net_spin_μB": 0, "structure": "One Al lies on a 7-fold site of Zr, with 5 O at 1.82 to 2.29 Å. One La lies on a 7-fold site of Hf, with 8 O at 2.31 to 2.78 Å. Those two atoms are 3.58 Å apart."}}], "search": {"charges_tried": [-8, -7, -6, -5, -4, -3, -2, -1, 0, 1, 2], "r2SCAN_relaxations_in_the_small_cell": 632, "r2SCAN_relaxations_in_the_main_cell": 99, "HSE06_relaxations": 62}, "host_crystal": {"lattice": "relaxed in r²SCAN", "primitive_cell_Å": ["0.0000 5.0513 0.0000", "-0.0078 0.0000 5.0786", "5.2656 0.0000 -0.0080"], "atoms_Å": ["Hf 0.1747 1.1744 0.0010", "Zr 5.1052 3.8692 2.5347", "Zr 2.4724 1.1821 2.5387", "Hf 2.8075 3.8769 -0.0031", "O 0.6838 2.1651 1.8207", "O 4.5383 2.8609 4.3656", "O 1.9054 2.1904 4.3696", "O 3.3166 2.8862 1.8166", "O 1.2180 4.8622 3.8199", "O 4.0558 0.1906 1.2611", "O 1.4230 4.8608 1.2651", "O 3.8508 0.1891 3.8159"], "static_permittivity_in_r2SCAN_xx_yy_zz": [20.5, 25.8, 24.5], "supercells": {"small": {"atoms": 96, "nearest_image_Å": 10.5}, "main": {"atoms": 144, "nearest_image_Å": 12.5, "matrix": [[-2, 1, -1], [1, -2, -1], [-1, -2, 1]], "k_point": [0.188, 0.187, -0.25]}, "large": {"atoms": 312, "nearest_image_Å": 16}}}, "notes_on_the_results": {"notes_with_values_in_HSE06_unless_they_name_another_method": ["Al_Zr–La_Hf(+2) has more bonds between the host's anions than at -2, so its further holes may be held by the rearranged host as much as by the defect.", "Al_Zr–La_Hf(+1) has more bonds between the host's anions than at -2, so its further holes may be held by the rearranged host as much as by the defect.", "Al_Zr–La_Hf(0) has more of the host's atoms off their sites than at -2, so its further carriers may be held by the rearranged host as much as by the defect.", "As the cell gives it, Al_Zr–La_Hf would also take the charge -3 within 0.5 eV of the conduction band. That isn't counted, as those electrons may be the host's own, and so may those of any level as near to that band.", "Al_Zr–La_Hf(-4) has a state in which atoms of the host have left their sites to take the further electrons, which isn't counted. It would lie under the more positive charges for a Fermi level above 5.40 eV.", "Al_Zr–La_Hf(+1) has a state in which atoms of the host have joined or left their sites to take the further holes, which isn't counted. It would lie under the less positive charges for a Fermi level below 1.08 eV. The state that is given lies 0.49 eV above it.", "Al_Zr–La_Hf(+2) has a state in which atoms of the host have joined or left their sites to take the further holes, which isn't counted. It would lie under the less positive charges for a Fermi level below 1.10 eV. The state that is given lies 1.17 eV above it.", "As the cell gives it, Al_Zr would also take the charge -5 within 0.5 eV of the conduction band. That isn't counted, as those electrons may be the host's own, and so may those of any level as near to that band.", "Al_Zr(+1) has a state in which atoms of the host have joined or left their sites to take the further holes, which isn't counted. It would lie under the less positive charges for a Fermi level below 1.30 eV. The state that is given lies 1.07 eV above it.", "Al_Zr(+2) has a state in which atoms of the host have joined or left their sites to take the further holes, which isn't counted. It would lie under the less positive charges for a Fermi level below 1.14 eV.", "La_Hf(+2) has another spin within 0.1 eV, so its spin is undecided.", "As the cell gives it, La_Hf would also take the charge -3 and -5 within 0.5 eV of the conduction band. That isn't counted, as those electrons may be the host's own, and so may those of any level as near to that band.", "La_Hf(+1) has a state in which atoms of the host have joined or left their sites to take the further holes, which isn't counted. It would lie under the less positive charges for a Fermi level below 0.93 eV. The state that is given lies 0.53 eV above it.", "La_Hf(+2) has a state in which atoms of the host have joined or left their sites to take the further holes, which isn't counted. It would lie under the less positive charges for a Fermi level below 0.77 eV. The state that is given lies 0.60 eV above it.", "In HSE06 the host traps a hole by itself, 0.34 eV from the band's edge, so a further one that a defect holds no more than 0.05 eV deeper isn't counted."]}, "run_times": ["search of many r²SCAN relaxations, four at a time, in the small cell, 13 runs (96 atoms): 1,753 to 3,643 s each on 16 vCPUs (AMD EPYC).", "r²SCAN relaxation, in the main cell, 100 runs: 68 to 585 s each on 8 vCPUs (AMD EPYC, Intel Xeon).", "HSE06 band edges, in the primitive cell (12 atoms): 27 s on 32 vCPUs (AMD EPYC).", "r²SCAN band edges, in the primitive cell, 2 runs (12 atoms): 9 to 48 s each on 32 vCPUs (AMD EPYC).", "HSE06 relaxation, in the main cell, 63 runs: 7 to 36 s each on one H100.", "r²SCAN relaxation, in the large cell: 78 s on 32 vCPUs (AMD EPYC).", "r²SCAN relaxation, in the large cell, 7 runs: 7 to 16 s each on one H100.", "PBE0 relaxation, in the main cell, 8 runs: 6 to 10 s each on one H100.", "PBE0 band edges, in the primitive cell (12 atoms): 24 s on 32 vCPUs (AMD EPYC)."]}